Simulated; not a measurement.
{"formula": "CaTiF6", "space_group": "R-3", "property": "electric field gradients and quadrupole couplings", "method": {"name": "r²SCAN", "program": "dft", "known_error": "In our tests on 74 crystals, 83 quadrupole couplings of various elements lay typically 10% from the measured ones, and within 25% four times in five, though small ones can be far off."}, "notes": ["The gradients are for atoms at rest. Vzz is the tensor's principal value of largest size. A coupling is the size of eQVzz/h, for the isotope's tabulated quadrupole moment Q (Stone, IAEA, INDC(NDS)-0833, 2021).", "The remaining notes are on the crystal's structure and ground state.", "The gap of a halide in r²SCAN is typically 25 to 35% too narrow, by our tests."], "caution": "The crystal's structure or ground state is in some doubt; see the notes after the results.", "values": {"sites": {"Ca": {"Vzz_1e21_V_per_m2": -0.127, "asymmetry": 0.0, "isotope": "43Ca", "quadrupole_coupling_size_MHz": 0.125, "highest_NQR_line_MHz": 0.027}, "Ti": {"Vzz_1e21_V_per_m2": -0.099, "asymmetry": 0.0, "Vzz_axis": "along c", "isotope": "49Ti", "quadrupole_coupling_size_MHz": 0.592, "highest_NQR_line_MHz": 0.127}, "F": {"Vzz_1e21_V_per_m2": 5.92, "asymmetry": 0.06}}}, "structure": {"cell": {"a": 5.607, "c": 14.316}, "sites": [["Ca", "3a", 0, 0, 0], ["Ti", "3b", 0, 0, 0.5], ["F", "18f", 0.102, 0.3665, 0.0912]], "relaxed_in": "r²SCAN", "starting_structure": "a calculated one from the Open Quantum Materials Database"}, "ground_state": {"method": "r²SCAN", "program": "dft", "energy_above_hull_meV_per_atom": 0, "magnetic_order": "none"}, "notes_on_the_results": {"notes": ["The remaining notes are on the crystal's structure and ground state.", "The crystal's relaxation moved far from the starting structure."]}, "run_times": {"this_property": ["r²SCAN single point with electric field gradients (8 atoms, 7×7×7 k-mesh): 12 s on 4 vCPUs (Intel Xeon)."]}}